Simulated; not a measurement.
{"material": "AlN with B on 16.7% of the cation sites, as a (0001) film at -3% biaxial strain", "wanted": "its permittivity, stiffness and piezoelectric constants", "series": ["AlN with 8 X on cation sites, in a cell of 48 formula units, as a film at -3% strain: the element X changes", "AlN with n B on cation sites, in a cell of 48 formula units, as a film at -3% strain: the number n changes", "AlN with 8 B on cation sites, in a cell of 48 formula units, as a film: the strain changes", "Wurtzites with 8 B on cation sites, in a cell of 48 formula units, as a film at -3% strain: the host changes"], "method": "Plane-wave PAW DFT in our DFT code, at 0 K, in a neutral periodic cell of 48 formula units, Al40B8N48, with a smooth cutoff centred at 570 eV (510 in HSE06). Structures were searched with the learned potential PET-MAD, and relaxed on the forces of r²SCAN+rVV10. The cations are in one fixed quasi-random arrangement. The film is a bulk cell with no surfaces, whose plane is held at this strain from the same composition's stress-free wurtzite phase (positive is tensile). Its height is free. Values in r²SCAN, PBEsol and LDA are each relaxed again in that functional, on its own lattice. Gaps are between the last filled and the first empty level on four k-points that include Γ, after a search for lower electronic states, and HSE06's are on the r²SCAN+rVV10 structures. Optical permittivities and Born charges are by perturbation theory, on k-points that our DFT code refines. The ions' harmonic response, the stiffness and the Berry phases are by finite differences on the k-point (¼, ¼, ¼).", "definitions": "Permittivities are relative and at fixed strain, stiffnesses are at fixed field, and piezoelectric constants are the proper ones. All are those of one domain, with no part from moving walls, hopping defects or a change of phase. Axis 3 is c, from a cation to the anion that it bonds along c, and the tensors are averaged about it. d33f = e33/C33 and e31f = e31 − e33·C13/C33 are a clamped film's, kt² = e33²/(e33² + ε₀·ε33·C33), and the sound speed is the longitudinal one at open circuit. Stiffnesses are the slopes of the stress in the strained state, and C13 is that of σ3. The effective polar frequency is that at which one vibration with all the Born charges' strength would give the ions' part of the permittivity. The shifts are means along axis 3, for a field or a strain along it, and linearity is tested only there. Coordinations are Hoppe's effective ones.", "known_errors": ["Mean errors of r²SCAN+rVV10 against measurements at room temperature, with marks that were set beforehand: undoped wurtzites' stiffness, 5% on 15 values (mark 10%); undoped wurtzites' piezoelectric constants, 17% on 6 values (mark 20%); undoped wurtzites' static permittivity, 8% on 5 values (mark 15%); AlScN's stiffness, 5% on 14 values (mark 10%) and 8% on 6 changes with doping (mark 50%); AlScN's piezoelectric constants e, 10% on 11 values (mark 20%) and 22% on 2 changes with doping (mark 50%); AlScN's piezoelectric constants d, 13% on 7 values (mark 30%); d33 in wurtzite alloys other than AlScN, 57% on 4 values (mark 30%), which misses; their gain in d33, 37% on 6 changes with doping (mark 50%); AlN alloys' coupling, 36% on 7 values (mark 30%) and 65% on 2 changes with doping (mark 50%), which misses; AlN alloys' sound speed, 6% on 5 values (mark 7%) and 20% on 3 changes with doping (mark 50%); AlN alloys' static permittivity, 19% on 8 values (mark 20%); wurtzites' optical permittivity, 12% on 11 values (mark 10%) and 37% on 5 changes with doping (mark 50%), which misses.", "For AlN and its alloys alone, the sizes were off by these amounts: static permittivity −35 to +15% (9 values); constants e −13 to +24% (14 values); constants d −22 to +28% (9 values); coupling −4 to +94% (7 values); stiffness −16 to +14% (19 values); optical permittivity −6 to −3% (3 values).", "Most alloys' measured values are films' or resonators', and laboratories differ by up to about half, so that error may not all be the method's. Strained films, GaN's piezoelectric constants and hosts other than AlN, GaN and ZnO weren't checked against measurements.", "Against denser k-meshes, in three alloys, the semilocal permittivities, stiffnesses and e33 moved by 0.2% at most, and the shears' e by under 2%.", "In 8 polar cells VASP, along our DFT code's patterns of shifts, differed on average by 12.6% in the ions' part of ε33, 1.2% in e33 and 0.3% in C33.", "In 12 nitride alloys, the standard deviation between two or three quasi-random arrangements was 0 to 8% in e33, 1 to 12% in d33f and 0 to 5% in ε33."], "doubts": ["Some of these results are doubtful; see the notes after them."], "phases": {"wurtzite": {"static_permittivity_33": {"r²SCAN+rVV10": 11.3, "r²SCAN": 11.01, "PBEsol": 12.08, "LDA": 10.46}, "static_permittivity_11": {"r²SCAN+rVV10": 7.88, "r²SCAN": 7.89, "PBEsol": 8.34, "LDA": 8.12}, "optical_permittivity_33": {"r²SCAN+rVV10": 4.61, "r²SCAN": 4.6, "PBEsol": 4.97, "LDA": 4.86}, "optical_permittivity_11": {"r²SCAN+rVV10": 4.26, "r²SCAN": 4.25, "PBEsol": 4.61, "LDA": 4.53}, "e33_C_per_m2": {"r²SCAN+rVV10": -0.43, "r²SCAN": -0.23, "PBEsol": -0.77, "LDA": 0.24}, "e31_C_per_m2": {"r²SCAN+rVV10": -0.8, "r²SCAN": -0.77, "PBEsol": -0.79, "LDA": -0.78}, "e15_C_per_m2": {"r²SCAN+rVV10": -0.48, "r²SCAN": -0.46, "PBEsol": -0.53, "LDA": -0.54}, "d33f_pm_per_V": {"r²SCAN+rVV10": -1.03, "r²SCAN": -0.52, "PBEsol": -2.28, "LDA": 0.56}, "e31f_C_per_m2": {"r²SCAN+rVV10": -0.68, "r²SCAN": -0.71, "PBEsol": -0.52, "LDA": -0.86}, "thickness_coupling_kt2_percent": {"r²SCAN+rVV10": 0.4, "r²SCAN": 0.1, "PBEsol": 1.6, "LDA": 0.1}, "C33_GPa": {"r²SCAN+rVV10": 416, "r²SCAN": 431, "PBEsol": 339, "LDA": 436}, "C11_GPa": {"r²SCAN+rVV10": 511, "r²SCAN": 509, "PBEsol": 477, "LDA": 499}, "C12_GPa": {"r²SCAN+rVV10": 198, "r²SCAN": 195, "PBEsol": 194, "LDA": 203}, "C13_GPa": {"r²SCAN+rVV10": 113, "r²SCAN": 112, "PBEsol": 118, "LDA": 127}, "C44_GPa": {"r²SCAN+rVV10": 119, "r²SCAN": 120, "PBEsol": 109, "LDA": 115}, "sound_speed_along_c_km_per_s": {"r²SCAN+rVV10": 10.98, "r²SCAN": 11.18, "PBEsol": 9.99, "LDA": 11.12}, "gap_eV": {"r²SCAN+rVV10": 4.78, "r²SCAN": 4.69, "PBEsol": 4.49, "LDA": 4.52, "HSE06": 5.48}, "lattice_constants_A": {"r²SCAN+rVV10": [2.928, 4.941], "r²SCAN": [2.931, 4.948], "PBEsol": [2.934, 4.938], "LDA": [2.912, 4.898]}, "what_explains_them_in_r²SCAN+rVV10": {"c_over_a": 1.688, "mean_u": 0.376, "least_and_most_buckling_of_a_column_A": [0.32, 0.78], "volume_per_cation_site_A3": 18.34, "density_g_per_cm3": 3.467, "by_element": {"Al": {"coordination": 4.0, "bond_A": 1.85, "bader_charge_e": 2.5, "born_charge_11_33_e": [2.54, 2.68], "shift_against_N_pm_per_MV_per_cm": 0.22, "shift_against_N_pm_per_percent_of_strain": 0.44}, "B": {"coordination": 3.8, "bond_A": 1.608, "bader_charge_e": 2.23, "born_charge_11_33_e": [2.29, 2.45], "shift_against_N_pm_per_MV_per_cm": 0.38, "shift_against_N_pm_per_percent_of_strain": -1.97}, "N": {"coordination": 3.6, "bond_A": 1.781, "bader_charge_e": -2.46, "born_charge_11_33_e": [-2.5, -2.64]}}, "mean_stress_in_the_plane_GPa": -17.2, "effective_polar_frequency_11_33_per_cm": [736, 574], "ions'_part_of_the_permittivity_33": {"linear": 6.68, "between fields of ±1 MV/cm": 6.71}, "with_the_ions_clamped": {"e33_C_per_m2": -0.66, "C33_GPa": 566}, "ions'_part_of_e33_C_per_m2": {"linear": 0.23, "between strains of ±0.5%": 0.0}}}}, "changes": {"from": "AlN with B on 16.7% of the cation sites, as a (0001) film at 0% biaxial strain", "the wurtzite phase's static permittivity along c": {"r²SCAN+rVV10": 1.25, "r²SCAN": 0.89, "PBEsol": 1.58, "LDA": 0.29, "methods_agree_on_the_sign": "yes"}, "the wurtzite phase's e33, in C/m²": {"r²SCAN+rVV10": -1.61, "r²SCAN": -1.34, "PBEsol": -2.14, "LDA": -1.21, "methods_agree_on_the_sign": "yes"}, "the wurtzite phase's d33 with its plane clamped, in pm/V": {"r²SCAN+rVV10": -3.96, "r²SCAN": -3.28, "PBEsol": -5.89, "LDA": -3.08, "methods_agree_on_the_sign": "yes"}, "the wurtzite phase's thickness coupling kt², in %": {"r²SCAN+rVV10": -3.3, "r²SCAN": -3.2, "PBEsol": -3.5, "LDA": -5.4, "methods_agree_on_the_sign": "yes"}, "the wurtzite phase's C33, in GPa": {"r²SCAN+rVV10": 12, "r²SCAN": 30, "PBEsol": -41, "LDA": 37, "methods_agree_on_the_sign": "no"}}, "r²SCAN+rVV10_structure_of_the_wurtzite_phase": {"cell_A": [[8.783, 0.0, 0.0], [0.0, 10.142, 0.0], [0.0, 0.0, 9.883]], "fractional_positions": {"Al": "0.9983 0.9982 0.0023; 0.1682 0.2516 0.0014; 0.9978 0.1714 0.2517; 0.1688 0.4229 0.2482; 0.0050 0.9995 0.5028; 0.1727 0.2499 0.5024; 0.0000 0.1661 0.7524; 0.1760 0.4247 0.7487; 0.9950 0.4991 0.0063; 0.1752 0.7471 0.9999; 0.9969 0.6648 0.2525; 0.1747 0.9112 0.2583; 0.0031 0.5017 0.4965; 0.1798 0.7424 0.5024; 0.0030 0.6659 0.7526; 0.1756 0.9097 0.7453; 0.3391 0.9999 0.0015; 0.5001 0.2496 0.9959; 0.3359 0.1636 0.2560; 0.5012 0.4274 0.2490; 0.4923 0.2545 0.5067; 0.3341 0.1700 0.7464; 0.3396 0.5054 0.9871; 0.5026 0.7497 0.0049; 0.5012 0.9091 0.2513; 0.4921 0.7436 0.4949; 0.4967 0.9130 0.7504; 0.8303 0.2486 0.0067; 0.6635 0.1722 0.2462; 0.6572 0.0032 0.5017; 0.8310 0.2530 0.4964; 0.6613 0.1704 0.7560; 0.8273 0.4158 0.7500; 0.6674 0.4993 0.0059; 0.8249 0.7523 0.0074; 0.8258 0.9159 0.2486; 0.6588 0.5010 0.4946; 0.8293 0.7515 0.4978; 0.6562 0.6604 0.7517; 0.8265 0.9170 0.7565", "B": "0.3351 0.9978 0.5012; 0.4978 0.4262 0.7455; 0.3401 0.6585 0.2458; 0.3346 0.5010 0.4630; 0.3429 0.6599 0.7477; 0.6653 0.0003 0.0000; 0.8323 0.4233 0.2540; 0.6674 0.6601 0.2552", "N": "0.0021 0.9956 0.1918; 0.1701 0.2521 0.1903; 0.0023 0.1693 0.4384; 0.1881 0.4251 0.4405; 0.0008 0.9940 0.6912; 0.1655 0.2546 0.6878; 0.9990 0.1668 0.9412; 0.1655 0.4206 0.9395; 0.9822 0.4919 0.1979; 0.1884 0.7374 0.1941; 0.0031 0.6727 0.4389; 0.1876 0.9197 0.4494; 0.9974 0.4989 0.6842; 0.1896 0.7325 0.6925; 0.9974 0.6705 0.9441; 0.1697 0.9158 0.9353; 0.3362 0.9971 0.1869; 0.4954 0.2590 0.1847; 0.3347 0.1471 0.4469; 0.4771 0.4242 0.4372; 0.3363 0.0024 0.6692; 0.4972 0.2742 0.6957; 0.3325 0.1652 0.9333; 0.5060 0.4159 0.9214; 0.3350 0.5187 0.1820; 0.5017 0.7286 0.2006; 0.3343 0.6449 0.4181; 0.4808 0.9203 0.4430; 0.3543 0.5106 0.7043; 0.4829 0.7408 0.6876; 0.3404 0.6724 0.9166; 0.5187 0.9233 0.9446; 0.6634 0.0025 0.1707; 0.8303 0.2727 0.1963; 0.6592 0.1715 0.4349; 0.8323 0.4205 0.4201; 0.6612 0.0026 0.6875; 0.8309 0.2482 0.6851; 0.6666 0.1484 0.9471; 0.8309 0.4140 0.9366; 0.6832 0.5085 0.2022; 0.8114 0.7409 0.1974; 0.6641 0.6679 0.4195; 0.8293 0.9217 0.4365; 0.6495 0.4913 0.6861; 0.8278 0.7474 0.6877; 0.6659 0.6644 0.9376; 0.8144 0.9252 0.9484"}}, "notes_on_the_results": {"doubts": ["The wurtzite phase's ions don't respond linearly to strains of ±0.5% in r²SCAN+rVV10, so its linear values may hold only for much smaller ones.", "The methods disagree widely on the wurtzite phase's d33 with its plane clamped, in pm/V: from -2.28 to 0.56."]}, "run_times": ["one phase's search with PET-MAD, and its r²SCAN+rVV10 relaxations in our DFT code (96 atoms): 140 s on 4 vCPUs (AMD EPYC).", "one phase's search with PET-MAD, and its r²SCAN+rVV10 relaxations in our DFT code (96 atoms): 214 s on 8 vCPUs (AMD EPYC).", "one phase's r²SCAN+rVV10 relaxations in our DFT code as a clamped film, with starts and steps from PET-MAD (96 atoms): 362 s on 4 vCPUs (Intel Xeon).", "r²SCAN+rVV10 relaxations and responses to fields and strains, for 1 phase, in our DFT code (96 atoms): 691 s on 8 vCPUs (AMD EPYC).", "the phases relaxed again in r²SCAN, in our DFT code, with steps from PET-MAD (96 atoms): 73 s on 4 vCPUs (AMD EPYC).", "r²SCAN relaxations and responses to fields and strains, for 1 phase, in our DFT code (96 atoms): 400 s on 8 vCPUs (AMD EPYC).", "the phases relaxed again in PBEsol, in our DFT code, with steps from PET-MAD (96 atoms): 110 s on 4 vCPUs (AMD EPYC).", "PBEsol relaxations and responses to fields and strains, for 1 phase, in our DFT code (96 atoms): 319 s on 8 vCPUs (AMD EPYC).", "the phases relaxed again in LDA, in our DFT code, with steps from PET-MAD (96 atoms): 72 s on 4 vCPUs (AMD EPYC).", "LDA relaxations and responses to fields and strains, for 1 phase, in our DFT code (96 atoms): 228 s on 8 vCPUs (AMD EPYC).", "HSE06 single points in our DFT code, with a search for lower electronic states (96 atoms): 15 s on one H200."]}